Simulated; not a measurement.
{"formula": "Ca3NbPd12", "space_group": "P4/mmm", "property": "orbital make-up of the electronic states", "method": {"name": "r²SCAN, with Löwdin's projections of the states", "program": "our DFT code", "known_error": "In our tests on 61 crystals, our DFT code and VASP agreed within 0.05 eV on a centre and 1 point on a share nine times in ten, but another choice of orbitals often changes a share by 10 to 60% of itself, and typically moves a centre by 0.1 eV, or by 0.3 for an early metal's d and 0.7 for a metal's p."}, "notes": ["Our DFT code projects the states on free atoms' orbitals, made orthogonal by Löwdin's method, and our own script averages over energy, so counts and shares are approximate.", "A shell's centre is the mean energy of the middle 80% of its filled states, over all its element's atoms, and its marks are the means around their 10% and 90% points. Its count includes its share of the bonds, so a formally empty shell has one too.", "Energies are from the Fermi level, and states are counted down to −12 eV, or −17 for Nb 4d. A shell may have gaps between its marks, so its centre is a mean and needn't be a level. Weight in a distant band can pull a mark far out, and the centre too.", "Densities of states are of both spins, and are converged to about 5%, except beside narrow peaks and in dips. Those at the Fermi level are averaged over about 0.1 eV, so beside a steep edge they take in its tail.", "The rest of the states lies in shells that aren't named, such as most elements' outer s, or in no orbital, as between the atoms. Most metals' empty p shells aren't projected on, so their neighbours' counts and shares take in part of that weight.", "The empty d shell of Ca is projected on for the shares, and not for the counts.", "The d shell of Ca is wide enough to take in part of the neighbours' states, so its weight at the Fermi level can be too high."], "structure": {"cell": {"a": 4.022, "c": 16.429}, "sites": [["Ca", "1a", 0, 0, 0], ["Ca", "2g", 0, 0, 0.2535], ["Nb", "1b", 0, 0, 0.5], ["Pd", "1c", 0.5, 0.5, 0], ["Pd", "1d", 0.5, 0.5, 0.5], ["Pd", "2h", 0.5, 0.5, 0.2578], ["Pd", "4i", 0, 0.5, 0.1285], ["Pd", "4i", 0, 0.5, 0.3873]], "relaxed_in": "r²SCAN", "starting_structure": "a calculated one from the Alexandria database"}, "values": {"filled_shells": {"Nb 4d": {"electrons_per_atom": 3.9, "centre_eV": -3.34, "lower_mark_eV": -5.2, "upper_mark_eV": -0.6}, "Pd 4d": {"electrons_per_atom": 9.4, "centre_eV": -2.54, "lower_mark_eV": -4.3, "upper_mark_eV": -0.9}}, "states_at_the_fermi_level_per_eV_per_atom": 0.51, "mean_states_per_eV_per_atom_in_ranges_from_the_fermi_level": {"−1.5 to 0 eV": 1.18, "−0.3 to 0 eV": 0.72, "0 to 0.3 eV": 0.4, "0 to 1.5 eV": 0.41}, "shares_at_the_fermi_level_percent": {"Pd 4d": 58, "Nb 4d": 12, "Ca 3d": 7, "the rest": 24}, "states_at_the_fermi_level_per_eV_per_atom_of_its_element": {"Ca 3d": 0.18, "Nb 4d": 0.99, "Pd 4d": 0.39}}, "ground_state": {"method": "r²SCAN", "program": "our DFT code", "energy_above_hull_meV_per_atom": 34, "magnetic_order": "none"}, "notes_on_the_results": {"notes": ["Within 1.5 eV of the Fermi level the density of states, per eV and atom and averaged over about 0.1 eV, is highest (2.10) at the lower end of that range. Within 1.5 eV of the Fermi level it is lowest (0.24) at +0.50 eV."]}, "run_times": {"this_property": ["Our DFT code, r²SCAN single point with density of states, 2 runs (16 atoms, 243 k-points, 1,024-point k-mesh for the density of states): 32 to 48 s each on 16 vCPUs.", "Of these, the runs added for the analysis of the shells (methods run: r²SCAN) used 13 vCPU-minutes.", "Of these, the runs added for the analysis of the Fermi level (methods run: r²SCAN) used 8.5 vCPU-minutes.", "A calculation may also rest on runs that weren't added for it."]}}